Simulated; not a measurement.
{"formula": "Na4HgSb2", "space_group": "R-3m", "property": "relaxed structure and formation energy", "method": {"name": "r²SCAN+rVV10", "program": "our DFT code"}, "notes": ["A learned potential took the relaxation's first steps, and DFT finished it. No distortion of lower symmetry was looked for, except any that an order of spins or orbitals brings, so the crystal may be unstable against one.", "The values with spin–orbit coupling rest on a further run, with no atom moved. All the others leave it out. In our tests on six compounds, our DFT code and VASP differed by 0.01 eV per atom on average in the coupling's effect on the formation energy.", "The hull is built from a list of measured and predicted phases of these elements, in the same method. Most of those were relaxed by a learned potential and then loosely by DFT, which in a few left the potential's cell as it was.", "A label such as Na1 counts that element's sites, in the structure's order.", "The formation energy is relative to bcc Na, solid Hg and rhombohedral Sb.", "Our list of phases has no other structure of this formula, so none was compared.", "Without spin–orbit coupling, a narrow gap in r²SCAN+rVV10 of a compound of Sb, Te, Hg or Tl can be too wide as well as too narrow.", "With spin–orbit coupling a gap in r²SCAN+rVV10 is usually too narrow, so it needn't be nearer the real one than the gap without."], "values": {"formation_energy_eV_per_atom": -0.443, "energy_above_hull_meV_per_atom": 24, "cohesive_energy_eV_per_atom": 2.0, "band_gap_eV": 0.95, "gap_is_direct": false, "least_direct_gap_eV": 1.22, "density_g_per_cm3": 3.85, "volume_Å3_per_atom": 33.04, "magnetic_order": "none", "formation_energy_with_spin_orbit_eV_per_atom": -0.454, "band_gap_with_spin_orbit_eV": 0.75, "least_direct_gap_with_spin_orbit_eV": 1.05, "dimensions_of_bonding": 3, "is_polar": false, "nearest_neighbours_Å": {"Hg–Sb": 2.65, "Na–Sb": 3.17}, "neighbours": {"Na1": "4 Sb (1 at 3.17 and 3 at 3.20 Å) and 6 Na (3 at 3.49 and 3 at 3.88 Å)", "Na2": "3 Sb at 3.19 Å, 3 Na at 3.49 Å and 3 Hg at 3.61 Å", "Hg": "2 Sb at 2.65 Å (180° apart) and 6 Na at 3.61 Å", "Sb": "1 Hg at 2.65 Å and 7 Na (1 at 3.17, 3 at 3.19 and 3 at 3.20 Å)"}, "lowest_mixture_of_other_formulas": [{"formula": "Na3Sb", "space_group": "P6_3/mmc", "share_of_atoms": 0.571, "formation_energy_eV_per_atom": -0.56, "structure_is_from": "the Materials Project"}, {"formula": "NaHgSb", "space_group": "P6_3mc", "share_of_atoms": 0.429, "formation_energy_eV_per_atom": -0.343, "structure_is_from": "OQMD"}], "energy_above_that_mixture_meV_per_atom": 24}, "structure": {"cell": {"a": 5.357, "c": 27.924}, "sites": [["Na", "6c", 0, 0, 0.2086], ["Na", "6c", 0, 0, 0.4], ["Hg", "3a", 0, 0, 0], ["Sb", "6c", 0, 0, 0.095]], "relaxed_in": "r²SCAN+rVV10", "before_relaxation": {"source": "a calculated one from the Open Quantum Materials Database", "space_group": "R-3m", "cell": {"a": 5.39, "c": 28.13}, "sites": [["Na", "6c", 0, 0, 0.2097], ["Na", "6c", 0, 0, 0.4042], ["Hg", "3a", 0, 0, 0], ["Sb", "6c", 0, 0, 0.0958]]}}, "notes_on_the_results": {"notes": ["No moments survive from a start with parallel spins.", "The band gap is indirect, from the zone-boundary point k = (0, 0, 1.5) to a point near k = (0.51, 0, 0.1). The least direct gap lies at Γ. Here k is in the reciprocal axes of the conventional cell."], "on_the_method": {"known_error": "On compounds with a large volume per atom in our tests, it missed measured formation enthalpies by 0.06 eV per atom and volumes by 1.7% on average. Its competing phases and elements may have used any of our builds. Put on one zero, their energies agreed within 0.13 meV per atom in nine of ten, but about one magnetic run in fifty ended in another state."}}, "run_times": {"relaxation_and_ground_state": ["The learned potential PET-MAD, first guess at the structure, which DFT may not use (7 atoms): 11 s on 4 vCPUs (AMD EPYC).", "Our DFT code, r²SCAN+rVV10 single point, 3 runs (7 atoms): from 4 s (32 k-points) to 14 s (49 k-points, spin-polarised) on 4 vCPUs (Intel Xeon), summing to 27 s.", "Our DFT code, r²SCAN+rVV10 relaxation (7 atoms, 49 k-points, 6 steps): 10 s on 4 vCPUs (Intel Xeon).", "Our DFT code, r²SCAN+rVV10 single point with band energies, 5 runs (7 atoms, 49 k-points): from 6 s to 13 s (both of those: bands at 11 k-points) on 4 vCPUs (Intel Xeon), summing to 46 s.", "Our DFT code, r²SCAN+rVV10+SOC single point with band energies, 2 runs (7 atoms, 32 k-points): 4 s (bands at 10 k-points) and 5 s (with a search for the band edges over many further k-points) on 16 vCPUs.", "Together these used 8.7 vCPU-minutes."]}}